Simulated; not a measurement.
{"formula": "AgRuF7", "space_group": "P2_1/c", "property": "refractive index and optical absorption", "method": {"name": "r²SCAN by independent particles, moved to HSE06's gap, without excitons, local fields, phonons or spin–orbit coupling", "program": "dft", "known_error": "We have no test on magnets, and in our tests on 54 other crystals with direct gaps over 1.2 eV, it missed the refractive index measured below the gap by 3% on average."}, "notes": ["The onsets share the error of HSE06's gap. In our one test on a magnet of a 4d or 5d metal HSE06's gap was about 2 eV wider than the measured one, and in 44 magnetic insulators of 3d metals it missed by 0.7 eV on average.", "Coordinates of k are in the reciprocal axes of the conventional cell.", "The remaining notes are on the crystal's structure and ground state.", "r²SCAN can choose the wrong magnetic order, or give one to a crystal that really has none."], "caution": "Some of these results are doubtful; see the notes after them.", "values": {"refractive_index_at_long_wavelengths": 1.96, "electronic_permittivity": 3.83, "refractive_index_at_589_nm": 2.19, "refractive_index_at_589_nm_by_polarisation": {"at 42° from c": 1.76, "at 20° from a": 2.19, "along b": 2.54}, "birefringence_at_long_wavelengths": 0.431, "birefringence_at_589_nm": 0.786, "abbe_number": null, "onset_of_direct_absorption_at_1_per_μm_eV": 2.68, "onset_above_band_gap_eV": 0.0, "onset_of_direct_absorption_at_10_per_μm_eV": 2.68, "direct_absorption_at_589_nm_per_μm": 0, "efficiency_of_an_ideal_solar_cell_0.5_μm_thick_by_direct_absorption_percent": 9.2}, "structure": {"cell": {"a": 8.479, "b": 5.48, "c": 12.027, "beta": 112.41}, "sites": [["Ag", "4e", 0.1489, 0.1934, 0.2188], ["Ru", "4e", 0.2839, 0.6981, 0.0587], ["F", "4e", 0.023, 0.6088, 0.7369], ["F", "4e", 0.0485, 0.7491, 0.4988], ["F", "4e", 0.2518, 0.0882, 0.4734], ["F", "4e", 0.2684, 0.5238, 0.193], ["F", "4e", 0.3018, 0.6238, 0.4353], ["F", "4e", 0.313, -0.0092, 0.1519], ["F", "4e", 0.4823, 0.1527, 0.3749]], "relaxed_in": "r²SCAN", "starting_structure": "a calculated one from the Open Quantum Materials Database"}, "ground_state": {"method": "r²SCAN", "program": "dft", "energy_above_hull_meV_per_atom": 0, "magnetic_order": "antiferromagnetic"}, "notes_on_the_results": {"notes": ["Every transition is moved up by 1.82 eV, which makes the least direct gap 2.68 eV, as in HSE06. That is also its band gap.", "The transition across r²SCAN's least direct gap, at the zone-boundary point k = (0, 0.5, 0), is weak: its Kane energy 2|p|²/m is 0.32 eV, as a mean over polarisations. That is summed over the 2 transitions within about 0.03 eV of the lowest. No transition at that point up to 3.0 eV higher has a mean Kane energy of 1 eV. But absorption is strong just above that gap, so the transition across the least direct gap doesn't describe the edge.", "Some polarisation reaches 1 per μm at 2.68 eV, and at 3.02 eV all of them do, a spread of 0.35 eV. The first polarisation lies along b and the last at 49° from c, 90° apart.", "Up to 10 eV, the mean ε₂, smoothed by 0.1 eV, has peaks of 5.0 at 2.8 eV, 3.0 at 4.3 eV, 2.5 at 5.7 eV and 4.2 at 6.2 eV.", "The mean index rises by 0.4799 from 656 to 486 nm, for an Abbe number of 2.5, which doesn't count, since the crystal absorbs at or near those wavelengths.", "Sunlight (AM1.5G) offers 4.2 mA/cm² above the band gap of 2.68 eV, of which a film 500 nm thick on a mirror, with no reflection at its front, absorbs 4.2. With only the radiative loss of a perfect absorber with that gap, a film's efficiency would be 9.2%. That is as uncertain as the absorption near the edge.", "The shift exceeds the gap that it corrects, so the strength of the absorption near the edge is uncertain. Where that absorption is strong, the index is uncertain too, even at long wavelengths. In a magnet one shift for all transitions is crude, and those within an ion's own shell, which colour many such crystals, are missing. Local fields would lower the index and the absorption most for light polarised perpendicular to its layers. In our tests on four layered semiconductors, that index less the one within the layers was 0.2 to 0.6 too high, so a large birefringence may be half the real one, and a small one many times too small or of the wrong sign.", "The remaining notes are on the crystal's structure and ground state.", "Without a U, the gap in r²SCAN of a compound with moments on an open d shell can be several times too narrow.", "The ground state leaves out spin–orbit coupling, which is strong on Ru, and can change or remove the moments, and with them the order and any gap."]}, "run_times": {"this_property": ["HSE06 single point with band energies (36 atoms, 18 k-points, bands at 9 k-points, spin-polarised): 60 s on 32 vCPUs (AMD EPYC).", "r²SCAN single point with independent-particle optics (36 atoms, 90 k-points, 45-point k-mesh for the optics, 298 bands, k·p interpolation between the k-points, spin-polarised): 1.9 min on 16 vCPUs (AMD EPYC).", "r²SCAN single point with independent-particle optics (36 atoms, 90 k-points, 1 k-point for the optics, 67 empty bands, spin-polarised): 2.0 min on 16 vCPUs (AMD EPYC).", "Together these used 93 vCPU-minutes."]}}